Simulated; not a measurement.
{"formula": "Ba4GaGe3", "space_group": "Pmm2", "property": "electric field gradients and quadrupole couplings", "method": {"name": "r²SCAN", "program": "dft", "known_error": "In our tests on 74 crystals, none a known magnet or with a U, 83 quadrupole couplings lay typically 10% from the measured ones, but small ones can be far off, and in four salts with nearly degenerate d orbitals Fe's Mössbauer splittings were mostly 1.6 to 3 times too large."}, "notes": ["The gradients are for atoms at rest. Vzz is the tensor's principal value of largest size. A coupling is the size of eQVzz/h, for the isotope's tabulated quadrupole moment Q (Stone, IAEA, INDC(NDS)-0833, 2021). A site's number counts its element's sites in the structure's order.", "The gradients are those of the magnetic state, whose order, uneven filling of the orbitals or slight distortion can give a site a gradient or an asymmetry that the structure's symmetry forbids. Where it makes a site's atoms differ, the largest is given. An NQR line leaves out the hyperfine field of that order, which would split it."], "caution": "Some of these results are doubtful; see the notes after them.", "structure": {"cell": {"a": 4.342, "b": 5.049, "c": 12.304}, "sites": [["Ba", "1a", 0, 0, 0], ["Ba", "1b", 0, 0.5, 0.4893], ["Ba", "1c", 0.5, 0, 0.2679], ["Ba", "1d", 0.5, 0.5, 0.7711], ["Ga", "1a", 0, 0, 0.6917], ["Ge", "1b", 0, 0.5, 0.1958], ["Ge", "1c", 0.5, 0, 0.5674], ["Ge", "1d", 0.5, 0.5, 0.071]], "relaxed_in": "r²SCAN", "starting_structure": "a calculated one from the Alexandria database"}, "values": {"sites": {"Ba1": {"Vzz_1e21_V_per_m2": 2.41, "asymmetry": 0.28, "isotope": "137Ba", "quadrupole_coupling_size_MHz": 13.7, "highest_NQR_line_MHz": 6.96}, "Ba2": {"Vzz_1e21_V_per_m2": -4.42, "asymmetry": 0.72, "isotope": "137Ba", "quadrupole_coupling_size_MHz": 25.2, "highest_NQR_line_MHz": 13.7}, "Ba3": {"Vzz_1e21_V_per_m2": 2.01, "asymmetry": 0.58, "isotope": "137Ba", "quadrupole_coupling_size_MHz": 11.5, "highest_NQR_line_MHz": 6.05}, "Ba4": {"Vzz_1e21_V_per_m2": -3.19, "asymmetry": 0.71, "isotope": "137Ba", "quadrupole_coupling_size_MHz": 18.2, "highest_NQR_line_MHz": 9.83}, "Ga": {"Vzz_1e21_V_per_m2": -2.76, "asymmetry": 0.51, "Vzz_axis": "along c", "isotope": "69Ga", "quadrupole_coupling_size_MHz": 11.4, "highest_NQR_line_MHz": 5.94}, "Ge1": {"Vzz_1e21_V_per_m2": -12.2, "asymmetry": 0.79, "isotope": "73Ge", "quadrupole_coupling_size_MHz": 57.6, "highest_NQR_line_MHz": 9.1}, "Ge2": {"Vzz_1e21_V_per_m2": -4.86, "asymmetry": 0.96, "isotope": "73Ge", "quadrupole_coupling_size_MHz": 23.0, "highest_NQR_line_MHz": 3.54}, "Ge3": {"Vzz_1e21_V_per_m2": -12.6, "asymmetry": 0.73, "isotope": "73Ge", "quadrupole_coupling_size_MHz": 59.6, "highest_NQR_line_MHz": 9.49}}}, "ground_state": {"method": "r²SCAN", "program": "dft", "energy_above_hull_meV_per_atom": 21, "magnetic_order": "ferromagnetic", "kind_of_order_is_decided_in_this_method": false}, "notes_on_the_results": {"notes": ["By Löwdin's projections, Ga's p orbital along the axis of Vzz holds 0.82 electrons, and the two across it 0.69 each on average. These counts move charge from anions to cations, so they compare only between sites with like neighbours, and to about 0.03 electron. In our tests an imbalance of under 0.2 electron followed the gradient poorly.", "At Ba1, Ba2, Ba3, Ba4, Ge1, Ge2 and Ge3, a coarser mesh of k-points may change the gradient by up to a quarter, or by 0.04 × 10²¹ V/m² where it is small.", "Where the asymmetry is near 1, Vzz's sign and axis say little.", "The remaining notes are on the crystal's structure and ground state.", "The magnetic order is undecided, since no order with opposed spins was tried. DFT often gives a metal weak moments that the real one lacks, so this one's may not be real."]}, "run_times": {"this_property": ["r²SCAN single point with electric field gradients, 2 runs (8 atoms, spin-polarised): 82 s (704 k-points) and 3.0 min (1,540 k-points) on 16 vCPUs (AMD EPYC).", "r²SCAN single point (8 atoms, 336 k-points, spin-polarised): 55 s on 16 vCPUs (AMD EPYC).", "Together these used 85 vCPU-minutes."]}}